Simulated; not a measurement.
{"material": "amorphous SiO₂/largely crystalline HfO₂ with an oxide layer of 75% Be and 25% Sr", "family": "dipole layers between amorphous silica and largely crystalline hafnia", "design": {"dopant": "Be", "codopant": "Sr", "share": 25}, "added_cations_1e14_per_cm2": {"Be": 5.44, "Sr": 1.81}, "method": "Learned potentials made this structure. NEP89 quenched the two films, and PET-MAD relaxed them, and then, with every mass set to 25 u, melted the middle of the stack at 5000 K, held it at 3200 K for 4.5 ps, cooled it to 1400 K in 9 ps and then to 100 K, and relaxed it. r²SCAN at 500 eV (PAW, Γ point, dipole correction) then relaxed it for up to 12 steps, towards 0.12 eV/Å. Atoms tagged 0 stayed where the potentials put them, and those tagged 2 moved as one body. The undoped stacks' and crystalline oxides' values were calculated beforehand in the DFT code, with the same PAW files. A threshold shift is the vacuum step of a blank, which is the same stack with a layer of HfO₂, less this stack's.", "check_against_measurements": "This method missed its check: for six elements, differences between mean shifts were 0.32 V off, where 0.25 was allowed and predicting no change gives 0.44. That supports a large change's direction, and not its size. The other quantities are unchecked. No measured shift was compared for Be. Measured with Sr alone, in other stacks: the most negative of five caps of unknown dose (Kirsch et al., Applied Physics Letters, 2008), whose shifts were 0.25 to 0.6 V in size (Sivasubramani et al., VLSI Symposium 2007).", "limits": "There is no silicon channel, gate metal or fixed charge, and the layer was put at the interface by hand. The potentials have no explicit long-range electrostatics. PET-MAD's energies favour large dipoles more than r²SCAN's do, so it probably exaggerates differences between layers. The slab's free faces can set its gap. The melt's height is fixed by an assumed volume for each oxide, which the added thickness mostly repeats.", "note": "This is one small glass. Its step scatters from glass to glass by 0.6 to 1.2 V, depending on the layer, so only the mean of many is a prediction. A state's shares are as the DFT code divides it among the atoms, and another division would give other shares.", "zero_of_the_shifts": "The blank only adds HfO₂ to HfO₂, which should shift nothing, yet its vacuum step lies 0.26 ± 0.05 V from that of the stack with no layer, for an unknown cause. So the zero of these shifts is unsure by about that much, and those from the blank were mostly more negative than the measured ones.", "threshold_shift_of_all_cells_V": {"mean": -0.321, "standard_error": 0.072, "cells": 128, "mean_from_the_stack_with_no_layer": -0.056}, "r2SCAN": {"vacuum_step_hafnia_less_silica_eV": -1.541, "slab_gap_eV": 4.261, "highest_filled_state_shares": {"Si": 0.0, "O": 0.95, "Hf": 0.05, "Sr": 0.0, "Be": 0.0}, "lowest_empty_state_shares": {"Si": 0.01, "O": 0.48, "Hf": 0.46, "Sr": 0.04, "Be": 0.01}, "threshold_shift_V": -0.242, "largest_force_left_eV_per_angstrom": 0.09, "dopants": {"Be": {"effective_coordination_number": 3.3, "oxygen_bond_angstrom": 1.583, "share_of_its_oxygens_on_Si": 0.71, "share_of_its_oxygens_on_Hf": 0.47}, "Sr": {"effective_coordination_number": 5.43, "oxygen_bond_angstrom": 2.559, "share_of_its_oxygens_on_Si": 0.27, "share_of_its_oxygens_on_Hf": 0.73}}, "Si_O_Si_bridges": 42, "oxygens_on_one_Si": 12, "O_O_bonds": 0}, "structure_from_the_learned_potentials": {"cell_angstrom": [10.5, 10.5, 28.0], "elements": "Si Si Si O O Si O Si O O O O O Si O Si O Si O O O Si O O Si O O O O O Si Si Si O Si Si O Si O O O O Si O Si O O O O O Si Si O O O Si Si O O O Si O O Si O O O O O O O O O O Hf O Hf Hf Hf O O Hf O O O O O O Hf Hf O Hf Hf O O Hf Hf O O Hf Hf Hf O O O Hf O Hf O Hf Hf O O O O O Hf O O Hf O O O O O O O O O O Hf O O O O O Hf O O Hf O O O Hf O Sr O Be Be O Be O O Be O Be Be O O Sr", "tags": "0111111110000101010111011111001000110011111001111100000000010000100101112111222211211221122121221212212121112212111211221111212112112221212222211111111111111111", "positions_angstrom": [[6.223, 4.49, 6.524], [6.248, 4.363, 9.604], [8.415, 2.625, 10.787], [3.945, 3.012, 12.286], [9.407, 7.117, 13.024], [1.441, 5.688, 10.42], [1.17, 4.827, 9.107], [9.666, 7.319, 11.446], [10.469, 5.963, 11.038], [4.187, 0.811, 5.874], [7.568, 8.087, 5.976], [6.368, 3.982, 8.052], [7.666, 4.291, 5.776], [5.908, 6.496, 12.689], [9.73, 7.758, 7.457], [6.273, 10.196, 12.011], [4.166, 2.169, 8.068], [9.27, 2.314, 13.878], [9.373, 4.705, 7.711], [8.83, 2.646, 12.351], [3.255, 0.766, 12.796], [3.303, 9.662, 12.569], [4.89, 8.663, 6.329], [2.712, 8.722, 13.736], [8.206, 10.122, 14.095], [7.085, 5.713, 9.632], [8.381, 7.618, 10.534], [6.49, 9.729, 10.491], [3.679, 10.112, 8.167], [10.27, 10.38, 7.184], [7.375, 10.497, 9.346], [9.988, 9.17, 8.198], [6.169, 7.696, 6.784], [6.127, 0.39, 8.349], [6.897, 7.268, 9.926], [3.945, 4.498, 11.641], [9.416, 6.224, 5.427], [9.2, 7.764, 5.922], [9.617, 3.355, 9.998], [2.388, 4.885, 11.442], [5.86, 7.394, 14.121], [0.246, 8.533, 11.268], [1.55, 8.576, 10.274], [8.571, 9.499, 8.875], [10.389, 3.931, 8.723], [5.884, 7.307, 11.242], [8.197, 1.165, 10.121], [6.978, 3.314, 10.58], [2.152, 7.089, 10.056], [5.883, 1.161, 12.626], [9.216, 4.729, 6.081], [3.746, 9.859, 6.547], [6.428, 7.874, 8.408], [5.076, 3.48, 5.919], [2.205, 9.547, 6.007], [0.645, 10.102, 5.851], [0.906, 2.618, 6.182], [0.977, 9.071, 8.818], [0.717, 1.18, 5.379], [4.747, 4.526, 10.227], [3.995, 2.358, 6.448], [5.842, 6.102, 6.486], [2.51, 2.918, 6.056], [4.596, 0.791, 8.83], [4.491, 1.017, 10.386], [0.59, 2.769, 7.802], [10.373, 3.712, 5.505], [2.694, 9.383, 11.088], [10.183, 8.895, 5.156], [7.226, 5.603, 12.738], [8.037, 1.241, 14.397], [4.568, 5.555, 12.714], [9.749, 4.64, 21.022], [0.848, 8.352, 18.433], [8.067, 4.389, 16.313], [2.498, 3.322, 17.018], [1.0, 0.505, 21.315], [6.249, 8.413, 22.412], [2.745, 3.167, 22.414], [6.249, 9.887, 21.023], [4.394, 5.93, 19.067], [9.706, 1.83, 18.684], [6.248, 1.915, 20.829], [2.932, 0.671, 17.407], [6.212, 8.482, 17.336], [4.497, 1.87, 22.787], [0.998, 1.875, 22.787], [4.399, 8.45, 18.982], [6.338, 1.987, 18.677], [9.748, 3.169, 22.414], [2.75, 9.89, 21.028], [9.74, 6.984, 18.587], [6.245, 3.166, 22.414], [4.141, 2.349, 14.83], [0.998, 7.123, 22.788], [9.752, 8.418, 22.416], [4.597, 9.863, 17.509], [2.749, 1.917, 20.829], [6.574, 5.928, 16.938], [4.498, 0.503, 21.314], [4.496, 5.752, 21.308], [7.355, 7.594, 15.92], [6.252, 7.164, 20.825], [4.522, 9.879, 15.275], [7.994, 1.87, 22.785], [1.198, 10.119, 17.472], [6.527, 3.283, 15.63], [2.929, 2.204, 18.664], [7.999, 7.12, 22.781], [0.998, 5.757, 21.311], [6.014, 7.023, 18.746], [0.994, 4.317, 22.841], [8.108, 3.106, 17.987], [2.437, 6.062, 16.962], [0.823, 3.156, 18.892], [4.497, 4.312, 22.835], [5.859, 1.498, 15.041], [1.054, 5.942, 19.179], [9.754, 1.92, 20.831], [2.749, 8.416, 22.414], [1.442, 10.006, 15.424], [4.73, 3.166, 18.469], [9.812, 5.344, 17.242], [8.002, 0.798, 19.233], [7.997, 4.313, 22.837], [8.387, 6.073, 15.069], [9.751, 9.89, 21.027], [7.94, 6.312, 19.212], [0.132, 1.5, 13.953], [6.248, 4.637, 21.022], [2.736, 7.313, 18.552], [9.002, 7.946, 16.986], [4.5, 7.118, 22.781], [2.747, 7.167, 20.827], [9.759, 7.169, 20.828], [4.672, 0.687, 19.193], [7.997, 5.752, 21.31], [2.946, 8.68, 16.891], [2.745, 4.64, 21.026], [7.998, 0.502, 21.314], [4.5, 9.56, 22.839], [7.997, 9.562, 22.84], [1.001, 9.566, 22.844], [1.151, 4.632, 17.603], [6.981, 9.479, 14.952], [4.425, 4.495, 16.308], [7.747, 9.798, 12.588], [4.49, 1.593, 11.767], [2.936, 9.399, 15.224], [9.647, 9.612, 14.489], [0.294, 0.2, 14.691], [10.125, 0.784, 17.064], [4.994, 9.332, 12.677], [5.412, 8.944, 14.301], [9.237, 3.54, 14.916], [8.391, 6.079, 13.534], [3.45, 2.122, 13.519], [5.983, 0.92, 16.967], [1.007, 0.659, 19.229], [0.477, 7.644, 14.833]]}, "structure_after_r2SCAN": {"cell_angstrom": [10.5, 10.5, 28.0], "elements": "Si Si Si O O Si O Si O O O O O Si O Si O Si O O O Si O O Si O O O O O Si Si Si O Si Si O Si O O O O Si O Si O O O O O Si Si O O O Si Si O O O Si O O Si O O O O O O O O O O Hf O Hf Hf Hf O O Hf O O O O O O Hf Hf O Hf Hf O O Hf Hf O O Hf Hf Hf O O O Hf O Hf O Hf Hf O O O O O Hf O O Hf O O O O O O O O O O Hf O O O O O Hf O O Hf O O O Hf O Sr O Be Be O Be O O Be O Be Be O O Sr", "tags": "0111111110000101010111011111001000110011111001111100000000010000100101112111222211211221122121221212212121112212111211221111212112112221212222211111111111111111", "positions_angstrom": [[6.223, 4.49, 6.524], [6.202, 4.354, 9.602], [8.382, 2.623, 10.762], [3.816, 2.983, 12.239], [9.346, 7.092, 12.984], [1.397, 5.696, 10.41], [1.175, 4.814, 9.104], [9.607, 7.319, 11.412], [10.406, 5.971, 10.972], [4.187, 0.811, 5.874], [7.568, 8.087, 5.976], [6.368, 3.982, 8.052], [7.666, 4.291, 5.776], [5.823, 6.478, 12.642], [9.73, 7.758, 7.457], [6.196, 10.219, 11.957], [4.166, 2.169, 8.068], [9.2, 2.319, 13.85], [9.373, 4.705, 7.711], [8.784, 2.648, 12.321], [3.16, 0.738, 12.764], [3.236, 9.641, 12.528], [4.89, 8.663, 6.329], [2.645, 8.658, 13.658], [8.12, 10.138, 14.049], [7.026, 5.708, 9.648], [8.308, 7.63, 10.535], [6.456, 9.706, 10.457], [3.679, 10.112, 8.167], [10.27, 10.38, 7.184], [7.367, 10.484, 9.341], [9.988, 9.17, 8.198], [6.169, 7.696, 6.784], [6.127, 0.39, 8.349], [6.834, 7.265, 9.923], [3.87, 4.477, 11.618], [9.416, 6.224, 5.427], [9.2, 7.764, 5.922], [9.592, 3.35, 9.981], [2.315, 4.902, 11.465], [5.771, 7.397, 14.051], [0.201, 8.522, 11.246], [1.516, 8.566, 10.267], [8.571, 9.499, 8.875], [10.389, 3.931, 8.723], [5.779, 7.296, 11.204], [8.172, 1.153, 10.123], [6.937, 3.297, 10.562], [2.125, 7.085, 10.057], [5.797, 1.169, 12.616], [9.216, 4.729, 6.081], [3.746, 9.859, 6.547], [6.428, 7.874, 8.408], [5.076, 3.48, 5.919], [2.205, 9.547, 6.007], [0.645, 10.102, 5.851], [0.906, 2.618, 6.182], [0.977, 9.071, 8.818], [0.717, 1.18, 5.379], [4.69, 4.503, 10.215], [3.995, 2.358, 6.448], [5.842, 6.102, 6.486], [2.51, 2.918, 6.056], [4.596, 0.791, 8.83], [4.484, 0.994, 10.387], [0.59, 2.769, 7.802], [10.373, 3.712, 5.505], [2.655, 9.393, 11.041], [10.183, 8.895, 5.156], [7.144, 5.592, 12.678], [7.966, 1.252, 14.36], [4.502, 5.51, 12.708], [9.593, 4.599, 20.875], [0.723, 8.316, 18.322], [7.906, 4.399, 16.225], [2.358, 3.297, 16.898], [0.844, 0.464, 21.168], [6.093, 8.372, 22.265], [2.589, 3.126, 22.267], [6.093, 9.846, 20.876], [4.231, 5.887, 18.906], [9.55, 1.781, 18.532], [6.092, 1.874, 20.682], [2.789, 0.626, 17.3], [6.115, 8.486, 17.265], [4.341, 1.829, 22.64], [0.843, 1.834, 22.64], [4.238, 8.406, 18.856], [6.199, 1.958, 18.542], [9.593, 3.128, 22.267], [2.594, 9.849, 20.882], [9.593, 6.952, 18.462], [6.09, 3.125, 22.267], [4.017, 2.336, 14.768], [0.843, 7.082, 22.641], [9.596, 8.377, 22.269], [4.472, 9.83, 17.4], [2.593, 1.876, 20.682], [6.413, 5.927, 16.812], [4.343, 0.462, 21.167], [4.34, 5.711, 21.16], [7.239, 7.611, 15.832], [6.096, 7.123, 20.678], [4.408, 9.842, 15.188], [7.839, 1.83, 22.638], [1.059, 10.079, 17.353], [6.398, 3.287, 15.52], [2.778, 2.178, 18.52], [7.844, 7.08, 22.634], [0.842, 5.716, 21.164], [5.857, 6.988, 18.61], [0.839, 4.276, 22.694], [7.959, 3.074, 17.873], [2.236, 6.04, 16.779], [0.655, 3.122, 18.745], [4.341, 4.271, 22.688], [5.75, 1.505, 14.935], [0.921, 5.891, 19.03], [9.599, 1.879, 20.684], [2.594, 8.375, 22.267], [1.358, 9.984, 15.311], [4.585, 3.128, 18.334], [9.638, 5.316, 17.147], [7.856, 0.751, 19.086], [7.841, 4.272, 22.69], [8.256, 6.074, 15.0], [9.595, 9.849, 20.88], [7.79, 6.273, 19.07], [0.076, 1.532, 13.944], [6.092, 4.596, 20.875], [2.584, 7.266, 18.4], [8.894, 7.946, 16.886], [4.344, 7.078, 22.634], [2.592, 7.126, 20.68], [9.604, 7.128, 20.681], [4.541, 0.648, 19.06], [7.842, 5.711, 21.163], [2.822, 8.634, 16.758], [2.59, 4.599, 20.879], [7.843, 0.461, 21.167], [4.345, 9.519, 22.692], [7.841, 9.521, 22.693], [0.845, 9.525, 22.697], [0.979, 4.593, 17.454], [6.873, 9.497, 14.874], [4.272, 4.489, 16.18], [7.666, 9.832, 12.54], [4.403, 1.579, 11.757], [2.84, 9.35, 15.148], [9.557, 9.61, 14.419], [0.191, 0.204, 14.649], [10.005, 0.76, 16.898], [4.925, 9.345, 12.618], [5.319, 8.947, 14.226], [9.135, 3.562, 14.864], [8.305, 6.074, 13.477], [3.3, 2.097, 13.478], [5.852, 0.892, 16.846], [0.838, 0.616, 19.088], [0.456, 7.621, 14.738]]}, "run_times": ["melt and quench of 2 cells with the learned potential PET-MAD, 64 runs (160 atoms): 2,404 to 5,234 s each on 4 vCPUs (AMD EPYC, Intel Xeon).", "r²SCAN relaxation, 128 runs (160 atoms): 104 to 851 s each on 16 vCPUs (AMD EPYC, Intel Xeon).", "HSE06 single point, 4 runs (160 atoms): 372 to 573 s each on 16 vCPUs (AMD EPYC, Intel Xeon)."]}